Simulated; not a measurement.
{"formula": "SrCo2AsP", "space_group": "I4mm", "property": "Bader charges", "method": {"name": "r²SCAN, with Bader's analysis of the density", "program": "our DFT code", "known_error": "In our tests on over 100 crystals, our DFT code's and VASP's mean charges of an element differed by 0.01 e in the median, and by about 0.3 e at most, in perchlorates, where our DFT code's match a calculation with all the electrons."}, "notes": ["A Bader charge is not an oxidation state: in a salt it's usually smaller, and in an alloy it also counts how the atoms share the space.", "Our own script averages the atoms' charges, and gives any maximum of the density on a bond between two like atoms of a non-metal or metalloid to those atoms.", "Electrons between the atoms, as in an electride, count as an atom's unless the density has a maximum there.", "The remaining notes are on the crystal's structure and ground state.", "r²SCAN puts the magnetic metals Cr, Fe and Co too low in energy beside many of their compounds, so one that has been made can seem unstable, most of all where that element is among its competing phases.", "r²SCAN can give a metal moments that are too large, or that the real one lacks, and can choose the wrong order."], "caution": "The crystal's structure or ground state is in some doubt; see the notes after the results.", "structure": {"cell": {"a": 3.867, "c": 11.555}, "sites": [["Sr", "2a", 0, 0, 0], ["Co", "4b", 0, 0.5, 0.2399], ["As", "2a", 0, 0, 0.3497], ["P", "2a", 0, 0, 0.6516]], "relaxed_in": "r²SCAN", "starting_structure": "a calculated one from the Open Quantum Materials Database"}, "values": {"mean_charges_e": {"Sr": 1.42, "Co": 0.09, "As": -0.77, "P": -0.83}, "mean_basin_volumes_Å3": {"Sr": 18.3, "Co": 12.4, "As": 22.9, "P": 20.4}}, "ground_state": {"method": "r²SCAN", "program": "our DFT code", "energy_above_hull_meV_per_atom": 63, "magnetic_order": "ferromagnetic", "kind_of_order_is_decided_in_this_method": false}, "notes_on_the_results": {"notes": ["The remaining notes are on the crystal's structure and ground state.", "The magnetic order is undecided, since the lowest states are too close to rank with confidence."]}, "run_times": {"this_property": ["Our DFT code, r²SCAN single point with Bader charges (5 atoms, 1,200 k-points, spin-polarised): 66 s on 4 vCPUs (AMD EPYC)."]}}